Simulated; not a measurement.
{"formula": "TlAg2AsO4", "space_group": "I-42m", "property": "relaxed structure and formation energy", "method": {"name": "r²SCAN", "program": "our DFT code", "known_error": "On oxides and halides in our tests, it missed measured formation enthalpies by 0.07 eV per atom and volumes by 1% on average. Its competing phases and elements may have used any of our builds. Put on one zero, their energies agreed within 0.13 meV per atom in nine of ten, but about one magnetic run in fifty ended in another state."}, "notes": ["A learned potential took the relaxation's first steps, and DFT finished it. No distortion of lower symmetry was looked for, except any that an order of spins or orbitals brings, so the crystal may be unstable against one.", "The values with spin–orbit coupling rest on a further run, with no atom moved. All the others leave it out. In our tests on six compounds, our DFT code and VASP differed by 0.01 eV per atom on average in the coupling's effect on the formation energy.", "The hull is built from a list of measured and predicted phases of these elements, in the same method. Most of those were relaxed by a learned potential and then loosely by DFT, which in a few left the potential's cell as it was.", "In our tests the cohesive energies of 22 transition metals missed by 0.4 eV per atom on average, and a compound carries its elements' errors in proportion.", "Without spin–orbit coupling, which lowers free atoms of Tl, Pb, Bi and Po, the cohesive energy is too high.", "Our list of phases has no other structure of this formula, so none was compared.", "r²SCAN puts Cu's and Ag's filled d levels too high, so such a compound's gap is typically 0.8 to 1.5 eV too narrow, and can close."], "structure": {"cell": {"a": 5.87, "c": 7.334}, "sites": [["Tl", "2a", 0, 0, 0], ["Ag", "4d", 0, 0.5, 0.25], ["As", "2b", 0, 0, 0.5], ["O", "8i", 0.1683, 0.1683, 0.3676]], "relaxed_in": "r²SCAN", "before_relaxation": {"source": "a calculated one from the Alexandria database", "space_group": "I-42m", "cell": {"a": 5.944, "c": 7.551}, "sites": [["Tl", "2a", 0, 0, 0], ["Ag", "4d", 0, 0.5, 0.25], ["As", "2b", 0, 0, 0.5], ["O", "8i", 0.1695, 0.1695, 0.3683]]}}, "values": {"formation_energy_eV_per_atom": -0.904, "energy_above_hull_meV_per_atom": 0, "cohesive_energy_eV_per_atom": 3.66, "band_gap_eV": 1.99, "gap_is_direct": false, "least_direct_gap_eV": 2.16, "density_g_per_cm3": 7.35, "volume_Å3_per_atom": 15.8, "magnetic_order": "none", "formation_energy_with_spin_orbit_eV_per_atom": -0.88, "band_gap_with_spin_orbit_eV": 1.89, "least_direct_gap_with_spin_orbit_eV": 2.06, "dimensions_of_bonding": 3, "is_polar": false, "nearest_neighbours_Å": {"As–O": 1.7, "Ag–O": 2.35, "Tl–O": 2.92}, "neighbours": {"Tl": "8 O (4 at 2.92 and 4 at 3.04 Å) [distorted TlO₈ triangular dodecahedron]", "Ag": "4 O at 2.35 Å [AgO₄, with angles of 98 and 137°]", "As": "4 O at 1.70 Å [AsO₄ tetrahedron]", "O": "1 As at 1.70 Å, 2 Ag at 2.35 Å and 2 Tl at 2.92 and 3.04 Å"}, "shortest_distances_of_other_pairs_Å": {"Tl–Ag": 3.46, "Ag–Ag": 3.67}, "lowest_mixture_of_other_formulas": [{"formula": "Tl2AgAsO4", "space_group": "P2_1/c", "share_of_atoms": 0.5, "formation_energy_eV_per_atom": -1.045, "structure_is_by_analogy": true}, {"formula": "Ag3AsO4", "space_group": "C2/c", "share_of_atoms": 0.5, "formation_energy_eV_per_atom": -0.757, "structure_is_by_analogy": true}], "energy_above_that_mixture_meV_per_atom": -3}, "notes_on_the_results": {"notes": ["Through its 8 O, Tl shares edges with 8 Ag and 2 As, and corners with 8 Tl and 4 As. Through its 4 O, Ag shares edges with 4 Tl, and corners with 4 Ag (Ag–O–Ag 124°) and 4 As. Through its 4 O, As shares edges with 2 Tl, and corners with 4 Tl and 8 Ag.", "The formation energy is relative to hcp Tl, fcc Ag, black As (not its usual form) and O₂ molecules.", "The relaxed crystal is itself among the listed phases, one from Alexandria.", "No moments survive from a start with parallel spins.", "The band gap is indirect, from the zone-boundary point k = (0, 0, 1) to the zone-boundary point k = (0.5, 0, 0.5). The least direct gap lies at the zone-boundary point k = (0.5, 0, 0.5). Here k is in the reciprocal axes of the conventional cell."]}, "run_times": {"relaxation_and_ground_state": ["The learned potential PET-MAD, first guess at the structure, which DFT may not use (8 atoms): 11 s on 4 vCPUs (Intel Xeon).", "Our DFT code, r²SCAN single point, 2 runs (8 atoms): 5 s (75 k-points) and 9 s (4×4×4 k-mesh, spin-polarised) on 4 vCPUs (Intel Xeon).", "Our DFT code, r²SCAN relaxation, 2 runs (8 atoms): 8 s (7×7×7 k-mesh, 2 steps) and 15 s (4×4×4 k-mesh, 7 steps) on 4 vCPUs.", "Our DFT code, r²SCAN single point with band energies, 2 runs (8 atoms, 75 k-points): 7 s (bands at 63 k-points) and 13 s (bands at 26 k-points) on 4 vCPUs.", "Our DFT code, r²SCAN+SOC single point with band energies (8 atoms, 75 k-points, bands at 9 k-points): 26 s on 4 vCPUs (Intel Xeon).", "Together these used 6.3 vCPU-minutes."]}}